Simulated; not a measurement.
{"formula": "Y4Ga3", "space_group": "R-3", "property": "Bader charges", "method": {"name": "r²SCAN, with Bader's analysis of the density", "program": "our DFT code", "known_error": "In our tests on over 100 crystals, our DFT code's and VASP's mean charges of an element differed by 0.01 e in the median, and by about 0.3 e at most, in perchlorates, where our DFT code's match a calculation with all the electrons."}, "notes": ["Sites are numbered by element in the order of the structure's list, and are given only where an element's atoms differ by 0.05 e or more.", "A Bader charge is not an oxidation state: in a salt it's usually smaller, and in an alloy it also counts how the atoms share the space.", "Our own script averages the atoms' charges, and gives any maximum of the density on a bond between two like atoms of a non-metal or metalloid to those atoms.", "Electrons between the atoms, as in an electride, count as an atom's unless the density has a maximum there."], "caution": "The crystal's structure or ground state is in some doubt; see the notes after the results.", "structure": {"cell": {"a": 13.463, "c": 6.472}, "sites": [["Y", "3a", 0, 0, 0], ["Y", "3b", 0, 0, 0.5], ["Y", "18f", 0.0566, 0.2588, 0.1741], ["Ga", "18f", 0.0479, 0.2184, 0.712]], "relaxed_in": "r²SCAN", "starting_structure": "a calculated one from the Alexandria database"}, "values": {"mean_charges_e": {"Y": 1.38, "Ga": -1.84}, "charges_of_unlike_sites_e": {"Y1": 1.2, "Y2": 1.4, "Y3": 1.4}, "mean_basin_volumes_Å3": {"Y": 18.2, "Ga": 32.2}}, "ground_state": {"method": "r²SCAN", "program": "our DFT code", "energy_above_hull_meV_per_atom": 136, "magnetic_order": "antiferromagnetic", "kind_of_order_is_decided_in_this_method": false}, "notes_on_the_results": {"notes": ["The remaining notes are on the crystal's structure and ground state.", "Started from a learned potential's guess instead, DFT relaxes the crystal into another form, with space group R-3 and 25.44 Å³ per atom, which is 49 meV per atom lower, and which the energy above the hull doesn't count.", "Only some starts reach its moments, and DFT often gives such a metal moments that the real one lacks, so this one's may not be real."]}, "run_times": {"this_property": ["Our DFT code, r²SCAN single point with Bader charges (28 atoms, 160 k-points, spin-polarised): 5.3 min on 16 vCPUs (Intel Xeon)."]}}